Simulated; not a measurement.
{"formula": "Sr2TaN3", "space_group": "C2/c", "property": "point defect", "of": {"defect": "N vacancy", "site": ["N", "8f", 0.1714, 0.3373, 0.3745]}, "method": {"name": "DD-RSH-CAM supercell at one k-point, with the atoms held where r²SCAN left them after a search in PBEsol, and corrected for its size", "program": "VASP 6.6.1, with our DFT code for the band gap and the permittivities, and pydefect 0.10.1 for the correction", "known_error": "Seven anion vacancies' levels were 0.2 eV from measured ones on average."}, "notes": ["The remaining notes are on the crystal's structure and ground state.", "The gap in r²SCAN is typically 20 to 30% too narrow, by our tests."], "caution": "Some of these results are doubtful; see the notes after them.", "values": {"host_band_gap_eV": 4.0, "stable_charges": [3, 2, 1, 0, -1], "further_charges_may_be_stable": true, "transition_levels": [{"charges": "+3/+2", "above_valence_band_eV": 0.05, "below_conduction_band_eV": 3.95}, {"charges": "+2/+1", "above_valence_band_eV": 1.24, "below_conduction_band_eV": 2.76}, {"charges": "+1/0", "above_valence_band_eV": 3.02, "below_conduction_band_eV": 0.98}, {"charges": "0/-1", "above_valence_band_eV": 3.53, "below_conduction_band_eV": 0.47}]}, "structure": {"cell": {"a": 6.014, "b": 11.276, "c": 12.593, "beta": 92.23}, "sites": [["Sr", "8f", 0.2309, 0.116, 0.4234], ["Sr", "8f", 0.2445, 0.2013, 0.8594], ["Ta", "8f", 0.2347, 0.4982, 0.3364], ["N", "4e", 0, 0.5822, 0.25], ["N", "4e", 0, 0.9999, 0.25], ["N", "8f", 0.1714, 0.3373, 0.3745], ["N", "8f", 0.2117, 0.0934, 0.0411]], "relaxed_in": "r²SCAN", "starting_structure": "a measured one from the Crystallography Open Database"}, "ground_state": {"method": "r²SCAN", "program": "our DFT code", "energy_above_hull_meV_per_atom": 0, "magnetic_order": "none"}, "notes_on_the_results": {"notes": ["Charges from +3 to −1 were calculated, in a supercell of 72 atoms whose images lie 10.6 Å apart. There, at one mean-value k-point, away from Γ, VASP relaxed eleven defect structures with PBEsol, and then, with r²SCAN, the best at each charge that the defect held. A relaxation stops, often at its first step in the second functional, once it is predicted to gain under 4 meV more in the first or 8 meV in the second, and that gain is counted. One that runs out of steps may have up to 50 meV left. The size correction (after Kumagai and Oba) uses a static permittivity of 12.4 to 15.8 by axis. Of three sites it is on the one that is lowest at a charge of +3, by 1.41 and 1.52 eV in PBEsol. Its other charges were started only there, and on another site its levels may differ. Of the four sites that N has, only three were calculated.", "VASP then ran DD-RSH-CAM on five of the defect's structures and on the perfect cell, with the atoms held. Those are the states that were stable in r²SCAN or might become so, and the hybrid hasn't tested any other charge. The valence-band top is the perfect cell's highest level, moved by r²SCAN's step from its k-point to the true top, and the gap of 4.0 eV is DD-RSH-CAM's by our DFT code. These values leave out spin–orbit coupling, which hardly changes the ground state's gap. DD-RSH-CAM's share of exact exchange falls from 100% at short range to 19% at long range, which is the inverse of the crystal's electronic permittivity, and is half way between at 0.4 Å. Where a band edge is made of d levels whose shell isn't full, DD-RSH-CAM's gap can be far too wide: by 1 to 3 eV in the monoxides from MnO to NiO (Liu et al., 2020, J. Phys.: Condens. Matter 32, 015502). In our tests it is 0.7 eV too wide in TiO₂, whose shell is empty, and in LiCoO₂, whose cobalt has no moment, it is 6.5 eV where HSE06 gives 4.2.", "As the Fermi level rises through the gap, the defect's charge seems to go from +3 to +2, then +1, then 0, then −1. (+3/+2) lies 0.05 eV above the valence-band top and 3.95 eV below the conduction-band bottom. (+2/+1) lies 1.24 eV above the valence-band top and 2.76 eV below the conduction-band bottom. (+1/0) lies 3.02 eV above the valence-band top and 0.98 eV below the conduction-band bottom. (0/−1) lies 3.53 eV above the valence-band top and 0.47 eV below the conduction-band bottom.", "Counting from the valence-band top, the study from r²SCAN's energies, in HSE06's gap of 3.5 eV, has (+2/+1) at 1.05 eV; (+1/0) at 2.60 eV; (0/−1) at 3.17 eV. That puts (+2/+1) 2.47 eV, (+1/0) 0.91 eV and (0/−1) 0.34 eV below HSE06's conduction-band bottom.", "At a charge of +3, its nearest Ta (at first 1.92 Å away) moves by under 0.05 Å on average. At a charge of +2, with one unpaired electron and 63% of the atoms' spin on one Ta, its nearest Ta (at first 1.92 Å away) moves by under 0.05 Å on average. At a charge of +1, its nearest Ta (at first 1.92 Å away) moves about 0.05 Å outwards. At a charge of 0, with one unpaired electron and 45% of the atoms' spin on one Ta, its nearest Ta (at first 1.92 Å away) moves about 0.05 Å outwards. At a charge of −1, its nearest Ta (at first 1.92 Å away) moves about 0.05 Å outwards.", "At a charge of +2, DD-RSH-CAM leaves a force of 1.1 eV/Å, net of any in the perfect cell, on an atom, so that state might gain up to some tenths of an eV by relaxing.", "That near the valence-band top, and at so high a charge, (+3/+2) may not lie in the gap at all, given the error of the correction for the cell's size.", "The study in r²SCAN has these doubts, which the hybrid hasn't tested. A separate search, for the crystal's doping limits, found this defect lower, with a formation energy at the valence-band top of 3.88 eV at a charge of −1, 7.07 eV at −2 and 10.79 eV at −3, though perhaps on another site. So a stable charge or a level may be missing or wrong here.", "In the study in r²SCAN, the last electron at a charge of −1 is bound hardly more deeply, if at all, than one that traps itself in the perfect crystal, which gains perhaps 0.22 eV with its self-interaction avoided. So it may belong or pass to the host, and that charge may not be stable.", "The remaining notes are on the crystal's structure and ground state.", "An estimate puts this formula's other structure higher. It rests on a stored DFT result in our DFT code's r²SCAN+rVV10, shifted by a fit to the scale of our DFT code's r²SCAN. Only the shift depends on a structure that a learned potential relaxed."]}, "run_times": {"this_property": ["Our DFT code, r²SCAN DFPT permittivity and Born charges with their ground state (24 atoms, 40 k-points, further k-points of its own for the field's response): 41 s on 16 vCPUs (AMD EPYC).", "Our DFT code, RPA@r²SCAN dielectric matrix at one q-point with its ground state (24 atoms, 3 k-points, 1,780 empty bands, 150 eV screening cutoff): 91 s on 16 vCPUs (AMD EPYC).", "Our DFT code, DD-RSH-CAM single point (24 atoms, 24 k-points): 3.4 min on 16 vCPUs (AMD EPYC).", "Our DFT code, DD-RSH-CAM's screened stand-in single point with band energies (24 atoms, 24 k-points, bands at 6 k-points): 5.0 min on 16 vCPUs (AMD EPYC).", "Our DFT code, r²SCAN single point (24 atoms, 24 k-points): 18 s on 4 vCPUs (AMD EPYC).", "Our DFT code, HSE06 single point with band energies (24 atoms, 24 k-points, bands at 6 k-points): 3.8 min on 16 vCPUs (AMD EPYC).", "Our DFT code, r²SCAN single point with band energies (24 atoms, 50 k-points, bands at 4 k-points): 10 s on 16 vCPUs (AMD EPYC).", "Our DFT code, r²SCAN DFPT Γ-point phonons, permittivity and Born charges with their ground state (24 atoms, 40 k-points, further k-points of its own for the field's response): 67 s on 16 vCPUs (AMD EPYC).", "pydefect, finite-size charge corrections, 16 runs: 2 to 3 s each on 4 vCPUs (AMD EPYC), summing to 38 s.", "Its runs, timed or not, include those on the perfect crystal, and the semilocal search for the defect's structures."]}}